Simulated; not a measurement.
{"formula": "Sr2InGaO5", "space_group": "Cmc2_1", "property": "electric field gradients and quadrupole couplings", "method": {"name": "r²SCAN", "program": "dft", "known_error": "In our tests on 74 crystals, 83 quadrupole couplings of various elements lay typically 10% from the measured ones, and within 25% four times in five, though small ones can be far off."}, "notes": ["The gradients are for atoms at rest. Vzz is the tensor's principal value of largest size. A coupling is the size of eQVzz/h, for the isotope's tabulated quadrupole moment Q (Stone, IAEA, INDC(NDS)-0833, 2021). A site's number counts its element's sites in the structure's order.", "Spin–orbit coupling is left out, which can move the gradients at and beside In. In our tests it moved some heavy elements' by next to nothing, and Bi's in Bi₂Se₃ by over half.", "The remaining notes are on the crystal's structure and ground state.", "The gap in r²SCAN is typically 20 to 30% too narrow, by our tests."], "caution": "Some of these results are doubtful; see the notes after them.", "values": {"sites": {"Sr1": {"Vzz_1e21_V_per_m2": -7.8, "asymmetry": 0.03, "isotope": "87Sr", "quadrupole_coupling_size_MHz": 57.5, "highest_NQR_line_MHz": 9.58}, "Sr2": {"Vzz_1e21_V_per_m2": -9.11, "asymmetry": 0.21, "isotope": "87Sr", "quadrupole_coupling_size_MHz": 67.2, "highest_NQR_line_MHz": 11.2}, "In": {"Vzz_1e21_V_per_m2": 11.6, "asymmetry": 0.69, "isotope": "115In", "quadrupole_coupling_size_MHz": 216, "highest_NQR_line_MHz": 34.6}, "Ga": {"Vzz_1e21_V_per_m2": 3.2, "asymmetry": 0.67, "Vzz_axis": "at 81° to its shortest bond (to O)", "isotope": "69Ga", "quadrupole_coupling_size_MHz": 13.2, "highest_NQR_line_MHz": 7.11}, "O1": {"Vzz_1e21_V_per_m2": 7.19, "asymmetry": 0.65, "isotope": "17O", "quadrupole_coupling_size_MHz": 4.45, "highest_NQR_line_MHz": 1.25}, "O2": {"Vzz_1e21_V_per_m2": -5.4, "asymmetry": 0.88, "isotope": "17O", "quadrupole_coupling_size_MHz": 3.34, "highest_NQR_line_MHz": 0.901}, "O3": {"Vzz_1e21_V_per_m2": 5.59, "asymmetry": 0.98, "isotope": "17O", "quadrupole_coupling_size_MHz": 3.46, "highest_NQR_line_MHz": 0.918}, "O4": {"Vzz_1e21_V_per_m2": 8.34, "asymmetry": 0.35, "isotope": "17O", "quadrupole_coupling_size_MHz": 5.16, "highest_NQR_line_MHz": 1.51}, "O5": {"Vzz_1e21_V_per_m2": 7.14, "asymmetry": 0.04, "isotope": "17O", "quadrupole_coupling_size_MHz": 4.42, "highest_NQR_line_MHz": 1.33}}}, "structure": {"cell": {"a": 3.286, "b": 14.198, "c": 10.529}, "sites": [["Sr", "4a", 0, 0.1184, 0], ["Sr", "4a", 0, 0.1324, 0.4251], ["In", "4a", 0, 0.2177, 0.7047], ["Ga", "4a", 0, 0.4948, 0.2376], ["O", "4a", 0, 0.0539, 0.6758], ["O", "4a", 0, 0.2868, 0.0685], ["O", "4a", 0, 0.2955, 0.3385], ["O", "4a", 0, 0.3764, 0.6962], ["O", "4a", 0, 0.5002, 0.9121]], "relaxed_in": "r²SCAN", "starting_structure": "a calculated one from the Alexandria database"}, "ground_state": {"method": "r²SCAN", "program": "dft", "energy_above_hull_meV_per_atom": 21, "magnetic_order": "none"}, "notes_on_the_results": {"notes": ["By Löwdin's projections, Ga's p orbital along the axis of Vzz holds 0.42 electrons, and the two across it 0.44 each on average. These counts move charge from anions to cations, so they compare only between sites with like neighbours, and to about 0.03 electron. In our tests an imbalance of under 0.2 electron followed the gradient poorly.", "Where the asymmetry is near 1, Vzz's sign and axis say little."]}, "run_times": {"this_property": ["r²SCAN single point with electric field gradients (18 atoms, 180 k-points): 41 s on 4 vCPUs (AMD EPYC).", "r²SCAN single point (18 atoms, 180 k-points): 64 s on 4 vCPUs (AMD EPYC).", "Together these used 7.0 vCPU-minutes."]}}